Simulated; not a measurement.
{"formula": "HfSnMoO6", "space_group": "P4_2nm", "property": "a calculation that gave no result", "of": {"calculation": "magnetocrystalline anisotropy", "settings": {"functional": "r2SCAN", "self-consistent": false}}, "method": {"name": "magnetocrystalline anisotropy, for the crystal as relaxed in r²SCAN", "program": "dft"}, "notes": ["The remaining notes are on the crystal's structure and ground state.", "r²SCAN can choose the wrong magnetic order, or give one to a crystal that really has none."], "caution": "The crystal's structure or ground state is in some doubt; see the notes after the results.", "structure": {"cell": {"a": 4.765, "c": 9.585}, "sites": [["Hf", "2a", 0, 0, 0], ["Sn", "2a", 0, 0, 0.3367], ["Mo", "2a", 0, 0, 0.6702], ["O", "4c", 0.1929, 0.1929, 0.5058], ["O", "4c", 0.1963, 0.1963, 0.8353], ["O", "4c", 0.2019, 0.2019, 0.1706]], "relaxed_in": "r²SCAN", "starting_structure": "a calculated one from the Alexandria database"}, "ground_state": {"method": "r²SCAN", "program": "dft", "energy_above_hull_meV_per_atom": 97, "magnetic_order": "antiferromagnetic"}, "notes_on_the_results": {"notes": ["The anisotropy is not settled, since the spins' response to spin–orbit coupling could not be solved in second variation. Self-consistent runs, which don't need that response, weren't made.", "The remaining notes are on the crystal's structure and ground state.", "Without a U, the gap in r²SCAN of a compound with moments on an open d shell can be several times too narrow."]}, "run_times": {"this_calculation": ["r²SCAN single point with force-theorem magnetic anisotropy, stopped by an error (36 atoms, 32 k-points, spin-polarised): 93 s on 16 vCPUs (AMD EPYC).", "r²SCAN single point (36 atoms, 32 k-points, spin-polarised): 78 s on 4 vCPUs (AMD EPYC).", "pymatgen, Ewald sums of magnetic dipoles: 2 s on 4 vCPUs (AMD EPYC).", "Together these used 30 vCPU-minutes."]}}